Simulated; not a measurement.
{"formula": "ZnCoF6", "space_group": "R-3", "property": "surface energy and band edges", "of": {"face": "(0 1 -1 2)", "termination": "F, with 2 F at 1.18 Å beneath it as cut"}, "method": {"name": "r²SCAN+U (U = 2.3 eV on Co) on a slab, with HSE06 for the band edges that are marked so", "program": "dft", "known_error": "Magnets with a gap are untested, and on ten faces of other crystals ionisation energies were on average 0.8 eV too low in r²SCAN and 0.4 eV off in HSE06, and up to 1.7 and 1.1 too low. No slab in those tests had a U."}, "notes": ["The slab was started in the crystal's magnetic order, and no other was tried at the face.", "The band edges are the crystal's own, and leave out the face's states in the gap.", "The moments are sizes, for each element's outermost atoms, however deep those lie. Each is within a sphere whose radius is about 0.4 of its atom's shortest bond, so a change in that bond at the face changes the value by that alone.", "The cut breaks 7.9 Zn–F (2.01 Å) bonds per nm², for the two new faces together.", "The slab is bare and stoichiometric. A learned potential (PET-OMat) chose its cut and starting positions, from which r²SCAN+U relaxed it, with its middle held. A reconstruction may have been missed.", "The remaining notes are on the crystal's structure and ground state.", "In our tests on five chlorides and bromides, the gap in r²SCAN with a U was up to 1.5 eV too narrow. We have tested no fluoride, whose gap may be several eV too narrow.", "r²SCAN+U can choose the wrong magnetic order, or give one to a crystal that really has none."], "caution": "Some of these results are doubtful; see the notes after them.", "values": {"surface_energy_J_per_m2": 0.37, "ionisation_energy_eV": 10.05, "electron_affinity_eV": 8.03, "ionisation_energy_hse06_eV": 11.32, "electron_affinity_hse06_eV": 7.73, "gap_at_face_eV": 1.78, "filled_surface_states_above_valence_top_eV": 0.24, "tensile_surface_stress_averaged_over_directions_N_per_m": 0.7, "outer_atoms_move_out_from_slab_middle_A": {"F": 0.07}, "moment_within_spheres_of_topmost_atoms_μB": {"Co": 0.83}, "their_moment_within_spheres_in_the_crystal_μB": {"Co": 0.93}}, "structure": {"cell": {"a": 4.887, "c": 13.047}, "sites": [["Zn", "3a", 0, 0, 0], ["Co", "3b", 0, 0, 0.5], ["F", "18f", 0.0201, 0.3097, 0.5787]], "relaxed_in": "r²SCAN+U (U = 2.3 eV on Co)", "starting_structure": "a calculated one from the Materials Project", "slab": {"atoms": 80, "thickness_A": 17.8, "surface_cell": {"a": 4.89, "b": 10.37, "gamma": 90.0}}}, "ground_state": {"method": "r²SCAN+U", "program": "dft", "energy_above_hull_meV_per_atom": 0, "magnetic_order": "antiferromagnetic"}, "notes_on_the_results": {"notes": ["Those differ slightly, which adds to the error of any difference between the runs, and can by itself fail a check.", "In HSE06 the crystal and the slab may have their open shells in different states, so its band edges are less sure.", "In the slab's middle, the orbitals that have a U started from the crystal's own filling. Near its faces they went on from a thinner slab's, which had started from that too. The free atoms were slightly shaken. Some or all of the outer Co ions ended in another filling than the crystal's. The outer ions' other fillings weren't searched, and one may lie lower."]}, "run_times": {"this_property": ["The learned potential PET-OMat, first guess at the structure, which DFT may not use (16 atoms): 10 s on 4 vCPUs (AMD EPYC).", "The learned potential PET-OMat, screening and relaxations of candidate slabs, 4 runs: from 88 s (at most 96 atoms, 1 face) to 6.9 min (at most 96 atoms, 11 faces) on 16 vCPUs (AMD EPYC), summing to 14 min.", "r²SCAN+U relaxation in a fixed cell, 9 runs (spin-polarised): from 11 s (16 atoms, 70 k-points, 5 steps) to 12 min (48 atoms, 8 k-points, cell with vacuum, 11 steps) on 16 vCPUs, summing to 29 min.", "r²SCAN+U single point, 3 runs (16 atoms, spin-polarised): from 29 s (70 k-points) to 39 s (90 k-points) on 4 vCPUs (Intel Xeon), summing to 99 s.", "r²SCAN+U single point, 11 runs (spin-polarised): from 14 s (48 atoms, 6 k-points, cell with vacuum) to 5.1 min (96 atoms, 15 k-points, cell with vacuum) on 16 vCPUs, summing to 15 min.", "r²SCAN+U single point with band energies, 3 runs (spin-polarised, cell with vacuum): from 6.1 min (80 atoms, 10 k-points, bands at 22 k-points) to 12 min (96 atoms, 15 k-points, bands at 29 k-points) on 16 vCPUs (Intel Xeon), summing to 25 min.", "r²SCAN+U single point with band energies (16 atoms, 49 k-points, bands at 1 k-point, spin-polarised): 11 s on 4 vCPUs (Intel Xeon).", "HSE06 single point with band energies (16 atoms, 49 k-points, bands at 3 k-points, spin-polarised): 26 s on 16 vCPUs (AMD EPYC).", "HSE06 single point, with its SCF unconverged, 2 runs (6 k-points, spin-polarised, cell with vacuum): 6.7 min (48 atoms) and 8.4 min (64 atoms) on 16 vCPUs.", "HSE06 single point, 2 runs (48 atoms, 6 k-points, spin-polarised, cell with vacuum): 66 to 82 min each on 16 vCPUs (Intel Xeon).", "r²SCAN+U single point, with its SCF unconverged, 2 runs (spin-polarised, cell with vacuum): 15 min (48 atoms, 25 k-points) and 76 min (80 atoms, 15 k-points) on 16 vCPUs (Intel Xeon).", "r²SCAN+U single point, with its SCF unconverged (48 atoms, 144 k-points, spin-polarised, cell with vacuum): 32 min on 32 vCPUs (Intel Xeon).", "r²SCAN+U single point (48 atoms, 25 k-points, spin-polarised, cell with vacuum): 60 min on 16 vCPUs (AMD EPYC).", "r²SCAN+U single point (48 atoms, 144 k-points, spin-polarised, cell with vacuum): 3.5 h on 32 vCPUs (Intel Xeon).", "HSE06 single point, unfinished (64 atoms, 6 k-points, spin-polarised, cell with vacuum): 6.7 h on 16 vCPUs (Intel Xeon).", "r²SCAN+U single point, unfinished (80 atoms, 15 k-points, spin-polarised, cell with vacuum): 5.0 h on 32 vCPUs (Intel Xeon).", "Together these used 503 vCPU-hours.", "These runs were for 5 cuts of its faces together."]}}